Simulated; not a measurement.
{"title": "The residual resistivity of Al3Sc (L12) with Ir on sites of Al, 12.0 for each 100 of all its sites, which is 16% of its Al sites", "composition, at.%": {"Sc": 25.0, "Al": 63.0, "Ir": 12.0}, "the perfect crystal": "Al3Sc (L12), Pm-3m (221)", "series": ["The residual resistivity of Al3Sc (L12) with Ir on sites of Al", "The residual resistivity of Al3Sc (L12) with defects, about 12 for each 100 of all the crystal's sites", "The residual resistivity of aluminides with Ir on sites of Al, about 12 for each 100 of all the crystal's sites"], "method": "The Kubo–Greenwood formula, summed by our own script on the levels and velocities of plane-wave PAW DFT in VASP 6.6.1, in r²SCAN, PBEsol and LDA, all on structures that PBEsol relaxed at 400 eV on 2×2×2 k-points. Each method has one self-consistent run on each cell, on 8 other inequivalent k-points, at 400 eV, with a Gaussian smearing of 0.1 eV and the PBE PAW datasets Al, Sc_sv and Ir. The runs have no spin, and no moments were tried. A periodic cell conducts perfectly by itself, so each one's conductivity, as a mean over directions, was summed with an added scattering rate η of 0.1 to 0.5 eV (a Lorentzian's half width), and fitted to 1/(ρ + aη) + cη. The result is the cells' mean ρ, and the extrapolation is our own. The atoms are at rest, so it leaves out phonons, as well as grain boundaries, surfaces, spin–orbit coupling and localisation beyond the cell.", "structures found by": "Three supercells of different shapes each had 52 Sc and 156 Al sites. In each, 25 random Al atoms were replaced by Ir. Each cell was shaken and relaxed on the learned potential PET-MAD, and PBEsol then relaxed its atoms and its cell. The disorder is frozen in, and wasn't annealed. We didn't calculate whether the crystal would hold so much, or would hold it in this form, so a real film may instead have other defects, clusters or a second phase.", "our tests": "We compared about 680 of our results with about 3 defects for each 100 sites, in PBEsol, with the dilute limit by another method and program, which they needn't match exactly. In hosts with ample carriers, about 530 defects with no spin gave a median of 0.99 times that limit, with four fifths between 0.78 and 1.22 times, and all between 0.3 and 2.5. Another 70 weak scatterers, whose limit is under 5 µΩ·cm, gave 0.8 to 2.3 times, and 34 that were run with spin 0.2 to 1.9. In semimetals and other hosts with few carriers, 46 gave 0.1 to 3.3 times. That leaves out the cases that we call unresolved and ten whose guests lay in another place, and no larger amount was compared. The functionals share these errors, so their spread is no bound on them.", "lab check": "This method narrowly passed its lab check on crystals. r²SCAN (or PBEsol, for three with moments) was off by a factor of 1.32 on average, where our limit for passing is 1.35, against the measured residual resistivities of 21 crystals with 2 to 26% of vacancies or solutes. It gave 0.6 to 1.3 times the measured value, but 3.5 times for one nitride whose perfect crystal is unstable. It put in the right order all ten pairs that differ only in amount, and whose measured values differ by over 20%. None had interstitials or exchanged atoms, and none was of NiAl, TiN, Ru, Mo, Rh or Ir.", "results": {"r²SCAN": {"the residual resistivity, in µΩ·cm": 131, "the same from each cell alone, µΩ·cm": [140, 123, 130], "the same from η of 0.2 to 0.6 eV, µΩ·cm": 131, "the same for the perfect crystal, which should give zero, µΩ·cm": 0.2, "states at the Fermi level, per eV and atom": 0.39, "the perfect crystal's states there": 0.29}, "PBEsol": {"the residual resistivity, in µΩ·cm": 129, "the same from each cell alone, µΩ·cm": [136, 122, 128], "the same from η of 0.2 to 0.6 eV, µΩ·cm": 129, "the same for the perfect crystal, which should give zero, µΩ·cm": 0.3, "states at the Fermi level, per eV and atom": 0.42, "the perfect crystal's states there": 0.31}, "LDA": {"the residual resistivity, in µΩ·cm": 129, "the same from each cell alone, µΩ·cm": [136, 122, 128], "the same from η of 0.2 to 0.6 eV, µΩ·cm": 129, "the same for the perfect crystal, which should give zero, µΩ·cm": 0.3, "states at the Fermi level, per eV and atom": 0.43, "the perfect crystal's states there": 0.31}}, "the methods' range, as % of their mean": 2, "the resistivity over the number of defects for each 100 of all the sites, µΩ·cm": {"r²SCAN": 11, "PBEsol": 11, "LDA": 11}, "each element's rough share of the states at the Fermi level within the atoms' spheres, in r²SCAN, %": {"Sc": 47, "Al": 19, "Ir": 34}, "the relaxed cells, in PBEsol": {"density, g/cm³": 5.19, "the perfect crystal's density, g/cm³": 3.09, "swelling over the perfect crystal with as many sites, % by volume (unsure by 0.5 points or more)": -3.1, "the largest principal strain of any cell against the perfect crystal, at equal volumes, % (unsure by up to 2 points)": 0.3, "rms move of the atoms from their sites, Å": 0.11, "shortest and typical distance from an atom of the first element to the nearest of the second, Å": {"Ir–Ir": [2.83, 2.97], "Ir–Sc": [2.69, 2.8], "Ir–Al": [2.57, 2.68], "Sc–Sc": [3.75, 3.98], "Sc–Al": [2.73, 2.8], "Al–Al": [2.67, 2.75]}}, "the first cell": {"vectors, Å": [[0.008, 8.063, -12.138], [-0.004, 12.089, 8.088], [16.151, 0.001, -0.01]], "atoms, Å": [["Al", 16.06, 10.05, -10.05], ["Al", 2.01, 7.98, -10.07], ["Al", 2.01, 1.93, -0.08], ["Al", 0.05, 6.06, -1.96], ["Al", 2.08, 4.24, -1.94], ["Al", 2.08, 6.04, -3.97], ["Al", 0.09, 6.13, 1.98], ["Al", 1.97, 4.06, 1.97], ["Al", 16.11, 10.08, -6.11], ["Al", 2.09, 8.33, -6.02], ["Al", 2.09, 10.11, -8.06], ["Al", 2.01, 8.1, -2.04], ["Al", 16.09, 9.98, 2.08], ["Al", 1.97, 10.05, 0.0], ["Al", 0.12, 10.15, 6.04], ["Al", 2.0, 16.08, -6.04], ["Al", 2.02, 10.07, 4.0], ["Al", 16.06, 14.11, -6.07], ["Al", 2.08, 11.86, -5.99], ["Al", 1.98, 6.09, 4.02], ["Al", 1.9, 11.99, -2.05], ["Al", 1.95, 14.11, -3.87], ["Al", 0.12, 14.17, 2.04], ["Al", 2.01, 12.06, 1.99], ["Al", 1.98, 14.13, -0.08], ["Al", 0.1, 1.95, -2.03], ["Al", 2.01, 14.12, 4.04], ["Al", 16.14, 18.16, -2.01], ["Al", 1.97, 16.17, -1.98], ["Al", 2.03, 18.22, -4.11], ["Al", 0.34, 6.04, -6.09], ["Al", 4.03, 10.08, -10.15], ["Al", 6.09, 8.02, -10.11], ["Al", 6.05, 2.03, -0.05], ["Al", 5.99, 4.1, -2.04], ["Al", 5.98, 6.08, -4.02], ["Al", 3.76, 6.12, 1.97], ["Al", 6.04, 4.06, 2.02], ["Al", 5.99, 6.05, -0.1], ["Al", 6.0, 8.12, -6.06], ["Al", 6.02, 10.11, -7.96], ["Al", 4.01, 10.14, -2.04], ["Al", 5.98, 8.02, -2.04], ["Al", 6.04, 10.13, -4.07], ["Al", 3.94, 10.01, 1.99], ["Al", 6.01, 8.0, 1.99], ["Al", 6.01, 10.11, -0.12], ["Al", 3.91, 10.13, 6.05], ["Al", 6.09, 15.88, -6.02], ["Al", 6.02, 10.05, 4.06], ["Al", 4.03, 14.1, -6.02], ["Al", 6.05, 12.22, -6.05], ["Al", 6.07, 14.09, -8.07], ["Al", 4.24, 14.03, -2.09], ["Al", 3.93, 14.15, 2.0], ["Al", 6.03, 12.09, 2.03], ["Al", 6.05, 14.04, -0.03], ["Al", 3.89, 1.95, -2.04], ["Al", 6.06, 12.1, 6.05], ["Al", 6.02, 14.12, 4.04], ["Al", 3.98, 18.12, -1.99], ["Al", 6.09, 16.07, -2.11], ["Al", 6.09, 18.1, -4.11], ["Al", 3.71, 6.01, -6.16], ["Al", 6.07, 4.06, -6.07], ["Al", 6.08, 6.04, -8.06], ["Al", 8.11, 10.06, -10.12], ["Al", 10.13, 7.92, -10.11], ["Al", 10.12, 1.98, 0.0], ["Al", 8.1, 6.05, -2.04], ["Al", 10.11, 3.94, -2.12], ["Al", 10.11, 6.13, -4.06], ["Al", 8.09, 6.06, 1.98], ["Al", 10.12, 4.03, 2.03], ["Al", 10.11, 6.06, 0.0], ["Al", 8.15, 10.02, -6.08], ["Al", 10.1, 10.04, -8.01], ["Al", 8.0, 10.17, -2.07], ["Al", 10.09, 8.11, -2.02], ["Al", 10.1, 10.06, -4.18], ["Al", 8.04, 10.08, 2.01], ["Al", 10.15, 8.19, 2.02], ["Al", 10.13, 10.12, 0.05], ["Al", 8.11, 10.01, 6.04], ["Al", 10.15, 10.0, 4.19], ["Al", 10.07, 12.28, -6.05], ["Al", 10.09, 14.21, -8.02], ["Al", 7.87, 14.02, -2.09], ["Al", 10.16, 12.38, -2.09], ["Al", 8.18, 14.09, 2.11], ["Al", 10.15, 12.03, 2.11], ["Al", 10.15, 14.07, 0.0], ["Al", 8.18, 2.0, -2.12], ["Al", 10.13, 12.1, 5.97], ["Al", 8.22, 18.04, -2.02], ["Al", 10.16, 15.95, -2.05], ["Al", 10.13, 18.07, -4.29], ["Al", 8.4, 6.09, -6.16], ["Al", 10.11, 16.03, 2.08], ["Al", 12.2, 10.04, -10.05], ["Al", 14.13, 8.01, -10.07], ["Al", 14.12, 2.0, -0.05], ["Al", 12.14, 6.07, -2.02], ["Al", 14.15, 4.05, -2.02], ["Al", 14.17, 6.1, -4.1], ["Al", 12.18, 6.12, 2.03], ["Al", 14.14, 3.94, 2.09], ["Al", 14.13, 6.1, 0.1], ["Al", 12.12, 10.05, -6.13], ["Al", 14.16, 8.18, -6.12], ["Al", 12.07, 10.11, -2.06], ["Al", 14.2, 8.15, -2.02], ["Al", 14.17, 10.1, -3.93], ["Al", 14.15, 10.03, 0.05], ["Al", 14.11, 16.56, -6.03], ["Al", 12.03, 14.19, -6.11], ["Al", 14.12, 11.98, -6.13], ["Al", 14.14, 6.08, 3.91], ["Al", 14.2, 12.08, -2.0], ["Al", 14.15, 14.09, -3.78], ["Al", 12.03, 14.09, 2.14], ["Al", 14.1, 11.95, 2.02], ["Al", 14.16, 14.11, -0.21], ["Al", 12.06, 2.0, -2.12], ["Al", 14.09, 11.71, 6.1], ["Al", 14.16, 14.12, 4.06], ["Al", 12.11, 18.1, -2.04], ["Al", 14.11, 16.14, -2.05], ["Al", 11.88, 6.1, -6.12], ["Al", 14.13, 16.09, 2.01], ["Al", 14.14, 6.02, -8.02], ["Sc", 16.11, 8.05, -12.11], ["Sc", 0.02, 4.06, -4.02], ["Sc", 16.13, 3.99, -0.01], ["Sc", 0.05, 8.04, -8.06], ["Sc", 0.05, 8.12, -4.04], ["Sc", 0.04, 8.06, 0.02], ["Sc", 16.11, 8.06, 4.06], ["Sc", 0.02, 12.11, -8.07], ["Sc", 16.14, 12.05, -4.06], ["Sc", 16.15, 12.08, 0.0], ["Sc", 16.15, 12.1, 4.0], ["Sc", 16.15, 16.15, -4.05], ["Sc", 0.03, 16.14, 0.03], ["Sc", 4.09, 20.13, -4.04], ["Sc", 4.02, 4.04, -4.06], ["Sc", 4.01, 4.04, 0.0], ["Sc", 4.05, 8.06, -8.11], ["Sc", 4.0, 8.12, -4.05], ["Sc", 3.95, 8.01, -0.05], ["Sc", 4.01, 8.04, 4.07], ["Sc", 4.01, 12.12, -8.11], ["Sc", 4.04, 12.08, -4.04], ["Sc", 4.01, 12.1, 0.0], ["Sc", 4.01, 12.08, 4.02], ["Sc", 4.01, 16.13, -4.05], ["Sc", 4.05, 16.09, -0.03], ["Sc", 8.08, 12.07, 8.06], ["Sc", 8.06, 4.09, -4.07], ["Sc", 8.09, 4.02, -0.02], ["Sc", 8.09, 8.05, -8.1], ["Sc", 8.06, 8.06, -4.05], ["Sc", 8.07, 8.09, -0.02], ["Sc", 8.04, 8.05, 4.02], ["Sc", 8.09, 12.1, -8.1], ["Sc", 8.07, 12.19, -4.12], ["Sc", 8.08, 12.09, 0.02], ["Sc", 8.04, 12.04, 4.04], ["Sc", 8.18, 15.97, -4.15], ["Sc", 8.11, 16.07, 0.01], ["Sc", 12.14, 20.11, -4.06], ["Sc", 12.16, 4.09, -4.05], ["Sc", 12.13, 4.02, 0.0], ["Sc", 12.1, 8.02, -8.09], ["Sc", 12.15, 8.09, -4.05], ["Sc", 12.12, 8.1, 0.01], ["Sc", 12.24, 8.22, 4.02], ["Sc", 12.11, 12.12, -8.1], ["Sc", 12.13, 12.16, -4.07], ["Sc", 12.13, 12.1, 0.0], ["Sc", 12.2, 11.97, 4.05], ["Sc", 12.07, 16.09, -4.13], ["Sc", 12.09, 16.12, 0.03], ["Ir", 1.94, 6.02, 0.02], ["Ir", 16.12, 10.06, -1.92], ["Ir", 2.05, 10.12, -3.98], ["Ir", 1.97, 8.14, 2.07], ["Ir", 0.03, 14.17, -1.99], ["Ir", 1.96, 12.08, 6.06], ["Ir", 2.03, 16.08, 2.04], ["Ir", 2.03, 6.08, -8.17], ["Ir", 4.07, 6.07, -2.1], ["Ir", 4.12, 10.08, -6.08], ["Ir", 6.04, 12.01, -2.03], ["Ir", 6.0, 14.09, -4.09], ["Ir", 10.13, 8.11, -6.06], ["Ir", 10.09, 16.09, -6.19], ["Ir", 8.08, 14.1, -6.19], ["Ir", 10.1, 14.09, -4.1], ["Ir", 10.13, 14.04, 4.05], ["Ir", 10.12, 5.99, -8.19], ["Ir", 14.13, 10.02, -8.1], ["Ir", 12.1, 10.1, 1.99], ["Ir", 14.17, 8.02, 1.97], ["Ir", 12.06, 10.13, 6.08], ["Ir", 14.27, 10.1, 4.01], ["Ir", 12.14, 14.17, -1.95], ["Ir", 14.18, 18.09, -3.94]]}, "run_times": ["relaxations with the learned potential PET-MAD, and not DFT, 4 runs (208 atoms): 35 to 47 s each on 4 vCPUs (AMD EPYC).", "PBEsol relaxation, in VASP, 4 runs (208 atoms): 578 to 2,553 s each on 32 vCPUs (AMD EPYC, Intel Xeon).", "r²SCAN single point with optical matrix elements, in VASP, 6 runs (208 atoms): 1,644 to 4,444 s each on 32 vCPUs (AMD EPYC, Intel Xeon).", "PBEsol single point with optical matrix elements, in VASP, 6 runs (208 atoms): 1,026 to 3,082 s each on 32 vCPUs (AMD EPYC, Intel Xeon).", "LDA single point with optical matrix elements, in VASP, 6 runs (208 atoms): 1,211 to 2,611 s each on 32 vCPUs (AMD EPYC, Intel Xeon)."]}